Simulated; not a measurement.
{"material": "amorphous SiO₂/largely crystalline HfO₂ with an oxide layer of 50% Ba and 50% Dy", "family": "dipole layers between amorphous silica and largely crystalline hafnia", "design": {"dopant": "Dy", "codopant": "Ba", "share": 50}, "added_cations_1e14_per_cm2": {"Ba": 3.63, "Dy": 3.63}, "method": "Learned potentials made this structure. NEP89 quenched the two films, and PET-MAD relaxed them, and then, with every mass set to 25 u, melted the middle of the stack at 5000 K, held it at 3200 K for 4.5 ps, cooled it to 1400 K in 9 ps and then to 100 K, and relaxed it. r²SCAN in our DFT code at 500 eV (PAW, Γ point, dipole correction) then relaxed it for up to 12 steps, towards 0.12 eV/Å. Atoms tagged 0 stayed where the potentials put them, and those tagged 2 moved as one body. The undoped stacks' and crystalline oxides' values were calculated beforehand in our DFT code, with the same PAW files. A threshold shift is the vacuum step of a blank, which is the same stack with a layer of HfO₂, less this stack's. The learned potential is poor for open 4f shells, so it melted Y in place of Dy, and only the DFT relaxation tells the two apart. There Dy is trivalent, with its 4f electrons held in the core, so their levels are left out of the gap.", "check_against_measurements": "This method missed its check: for six elements, differences between mean shifts were 0.32 V off, where 0.25 was allowed and predicting no change gives 0.44. That supports a large change's direction, and not its size. The other quantities are unchecked. No measured shift was compared for Ba. Measured with Dy alone, in other stacks: about −0.25 V from a 1 nm cap, of which an unknown share reached the interface (Van Elshocht et al., Journal of Vacuum Science and Technology B 27, 209, 2009).", "limits": "There is no silicon channel, gate metal or fixed charge, and the layer was put at the interface by hand. The potentials have no explicit long-range electrostatics. PET-MAD's energies favour large dipoles more than r²SCAN's do, so it probably exaggerates differences between layers. The slab's free faces can set its gap. The melt's height is fixed by an assumed volume for each oxide, which the added thickness mostly repeats.", "note": "This is one small glass. Its step scatters from glass to glass by 0.6 to 1.2 V, depending on the layer, so only the mean of many is a prediction. A state's shares are as our DFT code divides it among the atoms, and another division would give other shares.", "caution": "Some of these results are doubtful; see the notes after them.", "zero_of_the_shifts": "The blank only adds HfO₂ to HfO₂, which should shift nothing, yet its vacuum step lies 0.26 ± 0.05 V from that of the stack with no layer, for an unknown cause. So the zero of these shifts is unsure by about that much, and those from the blank were mostly more negative than the measured ones.", "threshold_shift_of_all_cells_V": {"mean": -0.98, "standard_error": 0.08, "cells": 128, "mean_from_the_stack_with_no_layer": -0.715}, "r2SCAN": {"vacuum_step_hafnia_less_silica_eV": 0.193, "slab_gap_eV": 3.722, "highest_filled_state_shares": {"O": 0.95, "Si": 0.0, "Hf": 0.05, "Ba": 0.0, "Dy": 0.0}, "lowest_empty_state_shares": {"O": 0.62, "Si": 0.28, "Hf": 0.0, "Ba": 0.08, "Dy": 0.02}, "threshold_shift_V": -1.158, "largest_force_left_eV_per_angstrom": 0.265, "dopants": {"Ba": {"effective_coordination_number": 4.93, "oxygen_bond_angstrom": 2.678, "share_of_its_oxygens_on_Si": 0.5, "share_of_its_oxygens_on_Hf": 0.56}, "Dy": {"effective_coordination_number": 4.87, "oxygen_bond_angstrom": 2.235, "share_of_its_oxygens_on_Si": 0.63, "share_of_its_oxygens_on_Hf": 0.42}}, "Si_O_Si_bridges": 41, "oxygens_on_one_Si": 14, "O_O_bonds": 0}, "HSE06_on_that_structure": {"vacuum_step_hafnia_less_silica_eV": 0.143, "slab_gap_eV": 4.685}, "structure_from_the_learned_potentials": {"cell_angstrom": [10.5, 10.5, 29.0], "elements": "O Si Si Si O O O Si O O O O O O O Si O O Si Si O O Si O O Si O O Si O Si O Si O Si O O O Si O O O O O Si Si O O O Si O O O O Si O O Si O O O O O Si O Si O Si Si Si O O O O Hf O O O Hf Hf O Hf O Hf Hf O O Hf O O O O Hf O O O O Hf Hf O O O Hf O O Hf O O O O Hf O Hf Hf O O Hf Hf Hf O O O O O O O O O Hf O O Hf Hf Hf Hf O O O O Hf O O O O Ba O Ba Dy O Dy O Ba O Ba Dy O Dy O O O O O", "tags": "000101011001010100111011011100010111100000010000100101010111101011000101121212111112222212121112122222221121222112121211212212111121221211222111111111111111111111", "positions_angstrom": [[7.743, 0.365, 5.42], [9.655, 6.299, 8.039], [7.18, 1.645, 6.296], [8.534, 6.128, 10.779], [1.966, 5.513, 5.622], [2.82, 3.851, 9.658], [10.245, 7.582, 7.254], [2.267, 9.355, 10.204], [1.246, 0.106, 10.78], [6.762, 8.245, 5.226], [7.498, 1.3, 7.874], [10.495, 2.4, 10.558], [8.402, 5.485, 7.389], [5.08, 7.747, 11.738], [0.429, 5.288, 7.961], [8.363, 10.476, 10.967], [3.124, 0.401, 6.647], [3.268, 7.054, 7.385], [9.218, 8.153, 12.987], [2.314, 3.962, 11.206], [4.622, 6.341, 9.582], [9.973, 4.476, 5.669], [4.523, 4.831, 13.191], [4.866, 3.376, 13.783], [5.882, 6.712, 7.213], [10.029, 3.72, 11.446], [7.046, 6.543, 10.364], [7.048, 10.078, 10.022], [1.796, 0.036, 7.517], [5.55, 1.588, 6.096], [4.544, 6.226, 7.971], [1.828, 7.954, 10.791], [3.195, 3.532, 8.063], [9.42, 6.707, 9.566], [1.158, 1.974, 16.368], [0.361, 1.458, 17.755], [9.997, 3.173, 12.947], [1.057, 1.199, 8.411], [6.973, 10.341, 8.422], [4.412, 6.795, 5.087], [4.245, 4.676, 7.589], [9.366, 8.758, 5.235], [4.045, 2.17, 8.172], [4.36, 6.024, 14.25], [7.913, 9.271, 5.815], [8.308, 4.665, 5.991], [7.144, 5.593, 5.188], [2.264, 9.379, 8.562], [5.555, 5.148, 11.909], [2.872, 6.86, 5.807], [5.365, 10.351, 8.065], [3.109, 5.012, 12.223], [7.734, 9.245, 7.464], [3.722, 9.833, 10.783], [6.051, 6.814, 5.602], [2.396, 2.549, 11.974], [7.751, 3.126, 5.965], [5.546, 6.456, 10.913], [9.097, 9.3, 11.817], [8.939, 6.722, 12.208], [0.23, 7.944, 13.579], [1.903, 3.441, 7.051], [8.732, 4.498, 10.885], [0.908, 4.65, 6.528], [0.84, 4.703, 11.255], [4.378, 9.18, 12.163], [0.64, 10.018, 6.546], [0.274, 8.526, 6.055], [4.538, 0.976, 7.214], [0.274, 1.011, 9.788], [1.712, 7.989, 5.417], [8.055, 1.239, 11.864], [6.624, 0.886, 16.326], [2.158, 5.797, 22.092], [9.864, 2.258, 19.598], [10.131, 2.301, 21.886], [8.427, 9.283, 18.05], [2.159, 9.297, 22.095], [4.376, 2.429, 19.886], [4.588, 5.927, 19.877], [5.973, 4.016, 20.268], [9.892, 5.708, 19.684], [3.242, 9.274, 18.233], [3.624, 9.296, 23.492], [6.289, 0.553, 22.39], [7.404, 2.304, 22.093], [4.876, 5.802, 21.908], [6.289, 7.551, 22.391], [8.33, 2.348, 18.084], [4.919, 0.55, 23.865], [5.96, 5.79, 18.449], [7.735, 4.053, 23.909], [9.804, 9.303, 19.704], [3.44, 4.312, 19.89], [8.723, 3.971, 19.987], [7.401, 9.302, 22.096], [0.767, 0.552, 20.18], [3.624, 2.295, 23.492], [8.881, 2.301, 23.473], [10.174, 7.551, 23.84], [7.733, 0.554, 23.908], [10.13, 5.8, 21.885], [3.623, 5.796, 23.49], [4.876, 9.301, 21.909], [0.763, 7.53, 20.291], [2.077, 0.441, 18.551], [2.476, 7.545, 23.909], [8.724, 0.558, 19.849], [2.476, 4.046, 23.908], [4.92, 7.547, 23.866], [1.045, 0.546, 22.373], [3.73, 4.079, 16.761], [2.057, 7.648, 18.75], [1.044, 4.046, 22.371], [3.501, 0.532, 20.066], [2.476, 0.546, 23.913], [7.192, 4.044, 18.562], [8.881, 5.8, 23.473], [2.223, 4.364, 18.111], [2.723, 2.387, 18.658], [10.175, 4.048, 23.841], [8.784, 7.528, 19.874], [10.172, 0.551, 23.841], [4.92, 4.05, 23.867], [6.026, 7.614, 20.25], [4.877, 2.303, 21.91], [6.059, 0.491, 20.217], [5.924, 9.296, 18.239], [4.66, 9.361, 19.816], [3.467, 7.626, 20.215], [2.159, 2.295, 22.095], [7.19, 7.579, 18.506], [1.044, 7.547, 22.371], [8.88, 9.3, 23.473], [7.142, 0.537, 18.395], [7.403, 5.801, 22.094], [6.538, 3.98, 16.464], [8.492, 5.701, 18.143], [7.734, 7.551, 23.907], [6.289, 4.052, 22.391], [10.13, 9.301, 21.886], [1.065, 3.578, 16.568], [0.722, 3.979, 19.865], [5.63, 2.256, 18.341], [9.549, 7.464, 16.201], [0.7, 9.148, 18.21], [5.972, 9.194, 15.16], [0.812, 1.439, 12.892], [3.214, 8.788, 13.213], [2.027, 7.116, 12.698], [8.241, 8.43, 14.204], [5.538, 1.879, 11.566], [5.402, 10.227, 12.776], [8.441, 2.536, 15.358], [5.164, 5.709, 16.365], [6.829, 7.264, 16.521], [4.835, 2.373, 16.231], [3.387, 6.237, 18.035], [9.392, 0.229, 9.688], [0.418, 1.49, 14.993], [0.802, 6.041, 18.142], [2.607, 1.187, 16.429]]}, "structure_after_r2SCAN": {"cell_angstrom": [10.5, 10.5, 29.0], "elements": "O Si Si Si O O O Si O O O O O O O Si O O Si Si O O Si O O Si O O Si O Si O Si O Si O O O Si O O O O O Si Si O O O Si O O O O Si O O Si O O O O O Si O Si O Si Si Si O O O O Hf O O O Hf Hf O Hf O Hf Hf O O Hf O O O O Hf O O O O Hf Hf O O O Hf O O Hf O O O O Hf O Hf Hf O O Hf Hf Hf O O O O O O O O O Hf O O Hf Hf Hf Hf O O O O Hf O O O O Ba O Ba Dy O Dy O Ba O Ba Dy O Dy O O O O O", "tags": "000101011001010100111011011100010111100000010000100101010111101011000101121212111112222212121112122222221121222112121211212212111121221211222111111111111111111111", "positions_angstrom": [[7.743, 0.365, 5.42], [9.655, 6.299, 8.039], [7.18, 1.645, 6.296], [8.436, 6.076, 10.695], [1.966, 5.513, 5.622], [2.769, 3.814, 9.621], [10.245, 7.582, 7.254], [2.242, 9.398, 10.208], [1.135, 0.083, 10.75], [6.762, 8.245, 5.226], [7.498, 1.3, 7.874], [10.162, 2.338, 10.311], [8.402, 5.485, 7.389], [5.066, 7.915, 11.676], [0.429, 5.288, 7.961], [8.545, 10.105, 10.825], [3.124, 0.401, 6.647], [3.268, 7.054, 7.385], [9.245, 7.878, 12.815], [2.09, 3.901, 11.107], [4.578, 6.422, 9.559], [9.973, 4.476, 5.669], [4.335, 4.861, 12.995], [4.79, 3.447, 13.597], [5.882, 6.712, 7.213], [9.817, 3.701, 11.182], [6.998, 6.666, 10.329], [7.078, 10.113, 10.025], [1.796, 0.036, 7.517], [5.55, 1.588, 6.096], [4.544, 6.226, 7.971], [1.917, 7.99, 10.844], [3.195, 3.532, 8.063], [9.388, 6.692, 9.553], [0.913, 2.091, 16.104], [0.137, 1.636, 17.51], [9.602, 3.229, 12.689], [1.057, 1.199, 8.411], [6.973, 10.341, 8.422], [4.412, 6.795, 5.087], [4.245, 4.676, 7.589], [9.366, 8.758, 5.235], [4.045, 2.17, 8.172], [4.099, 6.107, 13.985], [7.913, 9.271, 5.815], [8.308, 4.665, 5.991], [7.144, 5.593, 5.188], [2.264, 9.379, 8.562], [5.436, 5.26, 11.814], [2.872, 6.86, 5.807], [5.365, 10.351, 8.065], [2.928, 4.958, 12.072], [7.734, 9.245, 7.464], [3.68, 9.974, 10.712], [6.051, 6.814, 5.602], [1.956, 2.528, 11.902], [7.751, 3.126, 5.965], [5.496, 6.601, 10.874], [9.12, 8.744, 11.424], [8.85, 6.382, 12.217], [0.24, 7.713, 13.443], [1.903, 3.441, 7.051], [8.49, 4.433, 10.574], [0.908, 4.65, 6.528], [0.627, 4.645, 10.969], [4.398, 9.393, 12.069], [0.64, 10.018, 6.546], [0.274, 8.526, 6.055], [4.538, 0.976, 7.214], [0.184, 0.946, 9.705], [1.712, 7.989, 5.417], [8.629, 0.746, 11.938], [6.558, 1.151, 16.017], [1.942, 5.971, 21.768], [9.657, 2.449, 19.337], [9.915, 2.476, 21.562], [8.246, 9.478, 17.711], [1.943, 9.471, 21.771], [4.161, 2.602, 19.572], [4.374, 6.11, 19.57], [5.737, 4.19, 19.955], [9.7, 5.878, 19.37], [3.055, 9.441, 17.925], [3.408, 9.47, 23.168], [6.073, 0.727, 22.066], [7.188, 2.478, 21.769], [4.66, 5.976, 21.584], [6.073, 7.725, 22.067], [8.142, 2.572, 17.838], [4.703, 0.724, 23.541], [5.781, 5.982, 18.172], [7.519, 4.227, 23.585], [9.614, 9.495, 19.388], [3.222, 4.502, 19.539], [8.502, 4.181, 19.74], [7.185, 9.477, 21.772], [0.557, 0.707, 19.872], [3.408, 2.47, 23.168], [8.665, 2.475, 23.149], [9.957, 7.726, 23.516], [7.517, 0.728, 23.584], [9.914, 5.974, 21.561], [3.407, 5.97, 23.166], [4.66, 9.476, 21.585], [0.553, 7.702, 19.961], [1.886, 0.607, 18.25], [2.26, 7.72, 23.585], [8.517, 0.732, 19.54], [2.26, 4.22, 23.584], [4.704, 7.722, 23.542], [0.828, 0.72, 22.049], [3.505, 4.227, 16.42], [1.88, 7.82, 18.445], [0.828, 4.22, 22.047], [3.298, 0.704, 19.75], [2.26, 0.72, 23.589], [6.989, 4.245, 18.31], [8.665, 5.974, 23.149], [2.032, 4.523, 17.765], [2.52, 2.558, 18.343], [9.959, 4.222, 23.517], [8.59, 7.705, 19.511], [9.956, 0.725, 23.517], [4.704, 4.224, 23.543], [5.817, 7.812, 19.917], [4.661, 2.477, 21.586], [5.852, 0.668, 19.895], [5.745, 9.498, 17.89], [4.476, 9.545, 19.49], [3.261, 7.799, 19.907], [1.943, 2.469, 21.771], [6.991, 7.775, 18.187], [0.828, 7.721, 22.047], [8.664, 9.475, 23.149], [6.97, 0.744, 18.095], [7.187, 5.976, 21.77], [6.293, 4.19, 16.214], [8.326, 5.838, 17.814], [7.518, 7.725, 23.583], [6.073, 4.226, 22.067], [9.913, 9.475, 21.562], [0.827, 3.708, 16.221], [0.509, 4.143, 19.522], [5.434, 2.415, 18.038], [9.525, 7.686, 16.039], [0.507, 9.309, 17.884], [6.084, 9.426, 14.928], [0.284, 1.39, 12.74], [3.326, 9.005, 13.212], [2.233, 7.215, 12.779], [8.28, 8.43, 13.94], [6.126, 2.076, 11.598], [5.474, 10.454, 12.564], [8.39, 3.027, 15.272], [4.926, 5.899, 16.13], [6.643, 7.402, 16.218], [4.696, 2.538, 15.941], [3.213, 6.422, 17.69], [9.437, -0.037, 9.478], [0.077, 1.538, 14.819], [0.628, 6.205, 17.82], [2.351, 1.309, 16.158]]}, "notes_on_the_results": {"known_limit": "Where our DFT code holds a lanthanide's 4f shell in the core, it uses pslibrary's PAW files with an added f projector. That projector was set by agreement with VASP, so a repeat in VASP isn't wholly independent. "}, "run_times": ["melt and quench of 2 cells with the learned potential PET-MAD, 64 runs (162 atoms): 2,044 to 5,319 s each on 4 vCPUs (AMD EPYC, Intel Xeon).", "r²SCAN relaxation in our DFT code, 128 runs (162 atoms): 120 to 1,355 s each on 16 vCPUs (AMD EPYC, Intel Xeon).", "HSE06 single point in our DFT code, 4 runs (162 atoms): 487 to 841 s each on 16 vCPUs (AMD EPYC)."]}